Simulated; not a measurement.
{"formula": "SrScIrO6", "space_group": "P312", "property": "a calculation that gave no result", "of": {"calculation": "the electrons' response", "settings": {"functional": "hse06"}}, "method": {"name": "the electrons' response in HSE06, for the crystal as relaxed in r²SCAN", "program": "dft"}, "notes": ["The remaining notes are on the crystal's structure and ground state.", "Without a U, r²SCAN can turn an insulating oxide or halide with moments into a metal.", "The magnetic orders were compared without spin–orbit coupling, which is strong on Ir, and can change which is lowest.", "r²SCAN can give a metal moments that are too large, or that the real one lacks, and can choose the wrong order."], "caution": "The crystal's structure or ground state is in some doubt; see the notes after the results.", "structure": {"cell": {"a": 5.303, "c": 5.278}, "sites": [["Sr", "1a", 0, 0, 0], ["Sc", "1d", "1/3", "2/3", 0.5], ["Ir", "1f", "2/3", "1/3", 0.5], ["O", "6l", 0.3852, 0.0274, 0.7041]], "relaxed_in": "r²SCAN", "starting_structure": "a calculated one from the Alexandria database"}, "ground_state": {"method": "r²SCAN", "program": "dft", "energy_above_hull_meV_per_atom": 92, "magnetic_order": "ferromagnetic"}, "notes_on_the_results": {"notes": ["The electrons, or their response, did not reach self-consistency.", "The remaining notes are on the crystal's structure and ground state.", "The Ir ions lie on a symmetry axis and, by a rough count from the net moment, may have their d level partly filled. Uniform strains that split it led to no clearly lower state, but no run started from a Jahn–Teller distortion that alternates from ion to ion. So r²SCAN could have missed a gap that needs such a distortion, or an order of the orbitals or charges."]}, "run_times": {"this_calculation": ["HSE06 single point (9 atoms, 4×4×4 k-mesh, spin-polarised): 35 s on 16 vCPUs (Intel Xeon).", "HSE06 DFPT permittivity and Born charges with their ground state, stopped by an error, 2 runs (9 atoms, 4×4×4 k-mesh, spin-polarised): 2.8 to 4.7 min each on 32 vCPUs (Intel Xeon).", "Together these used 4.2 vCPU-hours."]}}